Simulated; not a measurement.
{"formula": "Y2NiPtAl4", "space_group": "Amm2", "property": "orbital make-up of the electronic states", "method": {"name": "r²SCAN, with Löwdin's projections of the states", "program": "our DFT code", "known_error": "In our tests on 61 crystals, our DFT code and VASP agreed within 0.05 eV on a centre and 1 point on a share nine times in ten, but another choice of orbitals often changes a share by 10 to 60% of itself, and typically moves a centre by 0.1 eV, or by 0.3 for an early metal's d and 0.7 for a metal's p."}, "notes": ["Our DFT code projects the states on free atoms' orbitals, made orthogonal by Löwdin's method, and our own script averages over energy, so counts and shares are approximate.", "A shell's centre is the mean energy of the middle 80% of its filled states, over all its element's atoms, and its marks are the means around their 10% and 90% points. Its count includes its share of the bonds, so a formally empty shell has one too.", "Energies are from the Fermi level, and states are counted down to −12 eV, or −17 for Y 4d and Al 3p. A shell may have gaps between its marks, so its centre is a mean and needn't be a level. Weight in a distant band can pull a mark far out, and the centre too.", "Densities of states are of both spins, and are converged to about 5%, except beside narrow peaks and in dips. Those at the Fermi level are averaged over about 0.1 eV, so beside a steep edge they take in its tail.", "The rest of the states lies in shells that aren't named, such as most elements' outer s, or in no orbital, as between the atoms. Most metals' empty p shells aren't projected on, so their neighbours' counts and shares take in part of that weight.", "The d shell of Y is wide enough to take in part of the neighbours' states, so its weight in the filled states and at the Fermi level can be too high.", "These states are calculated without spin–orbit coupling, which would split Pt 5d."], "structure": {"cell": {"a": 6.916, "b": 4.13, "c": 10.34}, "sites": [["Y", "2a", 0, 0, 0], ["Y", "2b", 0.5, 0, 0.1262], ["Ni", "2a", 0, 0, 0.2744], ["Pt", "2b", 0.5, 0, 0.8471], ["Al", "4c", 0.1883, 0, 0.7167], ["Al", "4c", 0.2961, 0, 0.4036]], "relaxed_in": "r²SCAN", "starting_structure": "a calculated one from the Open Quantum Materials Database"}, "values": {"filled_shells": {"Y 4d": {"electrons_per_atom": 2.1, "centre_eV": -2.28, "lower_mark_eV": -5.9, "upper_mark_eV": -0.3}, "Ni 3d": {"electrons_per_atom": 8.9, "centre_eV": -2.09, "lower_mark_eV": -3.0, "upper_mark_eV": -1.2}, "Pt 5d": {"electrons_per_atom": 9.0, "centre_eV": -4.29, "lower_mark_eV": -5.7, "upper_mark_eV": -2.5}, "Al 3p": {"electrons_per_atom": 2.3, "centre_eV": -2.94, "lower_mark_eV": -6.7, "upper_mark_eV": -0.5}}, "states_at_the_fermi_level_per_eV_per_atom": 0.35, "mean_states_per_eV_per_atom_in_ranges_from_the_fermi_level": {"−1.5 to 0 eV": 0.6, "−0.3 to 0 eV": 0.5, "0 to 0.3 eV": 0.29, "0 to 1.5 eV": 0.41}, "shares_at_the_fermi_level_percent": {"Y 4d": 41, "Al 3p": 35, "Ni 3d": 9, "Pt 5d": 4, "the rest": 11}, "states_at_the_fermi_level_per_eV_per_atom_of_its_element": {"Y 4d": 0.58, "Ni 3d": 0.25, "Pt 5d": 0.13, "Al 3p": 0.25}}, "ground_state": {"method": "r²SCAN", "program": "our DFT code", "energy_above_hull_meV_per_atom": 10, "magnetic_order": "none"}, "notes_on_the_results": {"notes": ["Within 1.5 eV of the Fermi level the density of states, per eV and atom and averaged over about 0.1 eV, is highest (1.01) at +1.40 eV. Within 1.5 eV of the Fermi level it is lowest (0.22) at +0.60 eV."]}, "run_times": {"this_property": ["Our DFT code, r²SCAN single point with density of states (8 atoms, 405 k-points, 2,890-point k-mesh for the density of states): 32 s on 16 vCPUs (AMD EPYC)."]}}